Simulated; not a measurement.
{"formula": "Sc3Ni2", "space_group": "P-3m1", "property": "orbital make-up of the electronic states", "method": {"name": "r²SCAN, with Löwdin's projections of the states", "program": "our DFT code", "known_error": "In our tests on 61 crystals, our DFT code and VASP agreed within 0.05 eV on a centre and 1 point on a share nine times in ten, but another choice of orbitals often changes a share by 10 to 60% of itself, and typically moves a centre by 0.1 eV, or by 0.3 for an early metal's d and 0.7 for a metal's p."}, "notes": ["Our DFT code projects the states on free atoms' orbitals, made orthogonal by Löwdin's method, and our own script averages over energy, so counts and shares are approximate.", "A shell's centre is the mean energy of the middle 80% of its filled states, over all its element's atoms, and its marks are the means around their 10% and 90% points. Its count includes its share of the bonds, so a formally empty shell has one too.", "Energies are from the Fermi level, and states are counted down to −12 eV, or −17 for Sc 3d. A shell may have gaps between its marks, so its centre is a mean and needn't be a level. Weight in a distant band can pull a mark far out, and the centre too.", "Densities of states are of both spins, and are converged to about 5%, except beside narrow peaks and in dips. Those at the Fermi level are averaged over about 0.1 eV, so beside a steep edge they take in its tail.", "The rest of the states lies in shells that aren't named, such as most elements' outer s, or in no orbital, as between the atoms. Most metals' empty p shells aren't projected on, so their neighbours' counts and shares take in part of that weight.", "The d shell of Sc is wide enough to take in part of the neighbours' states, so its weight in the filled states and at the Fermi level can be too high."], "caution": "The crystal's structure or ground state is in some doubt; see the notes after the results.", "structure": {"cell": {"a": 4.395, "c": 5.453}, "sites": [["Sc", "1a", 0, 0, 0], ["Sc", "2d", "1/3", "2/3", 0.3363], ["Ni", "2d", "1/3", "2/3", 0.8492]], "relaxed_in": "r²SCAN", "starting_structure": "a calculated one from the Alexandria database"}, "values": {"filled_shells": {"Sc 3d": {"electrons_per_atom": 1.9, "centre_eV": -1.76, "lower_mark_eV": -3.4, "upper_mark_eV": -0.3}, "Ni 3d": {"electrons_per_atom": 8.8, "centre_eV": -2.26, "lower_mark_eV": -2.9, "upper_mark_eV": -1.7}}, "states_at_the_fermi_level_per_eV_per_atom": 0.51, "mean_states_per_eV_per_atom_in_ranges_from_the_fermi_level": {"−1.5 to 0 eV": 0.62, "−0.3 to 0 eV": 0.6, "0 to 0.3 eV": 0.52, "0 to 1.5 eV": 1.12}, "shares_at_the_fermi_level_percent": {"Sc 3d": 55, "Ni 3d": 13, "the rest": 32}, "states_at_the_fermi_level_per_eV_per_atom_of_its_element": {"Sc 3d": 0.47, "Ni 3d": 0.17}}, "ground_state": {"method": "r²SCAN", "program": "our DFT code", "energy_above_hull_meV_per_atom": 54, "magnetic_order": "none"}, "notes_on_the_results": {"notes": ["Within 1.5 eV of the Fermi level the density of states, per eV and atom and averaged over about 0.1 eV, is highest (1.85) at +1.05 eV. Within 1.5 eV of the Fermi level it is lowest (0.42) at the lower end of that range.", "The remaining notes are on the crystal's structure and ground state.", "Another structure of this formula, one from OQMD in space group R-3, lies 17 meV per atom below the crystal."]}, "run_times": {"this_property": ["Our DFT code, r²SCAN single point with density of states (5 atoms, 567 k-points, 3,468-point k-mesh for the density of states): 73 s on 4 vCPUs (Intel Xeon)."]}}